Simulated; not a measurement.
{"formula": "RbCrP2O5S2", "space_group": "C2", "property": "effective masses", "method": {"name": "r²SCAN without spin–orbit coupling or phonons, as the bare bands' conductivity masses, averaged over each edge's carriers at 300 K", "program": "The DFT code and BoltzTraP2 26.3.1"}, "notes": ["A carrier's mass is the harmonic mean over directions.", "The distance to the next band is the least at one k-point, among the states within 0.1 eV of the edge.", "A density-of-states mass is that of one band with both spins which would hold as many carriers.", "The moments are held in their order, which a real crystal may have lost at 300 K. Another order, even of nearly the same energy, can halve or double a heavy mass.", "Coordinates of k are in the reciprocal axes of the conventional cell.", "The remaining notes are on the crystal's structure and ground state.", "r²SCAN can choose the wrong magnetic order, or give one to a crystal that really has none."], "caution": "Some of these results are doubtful; see the notes after them.", "values": {"electron_mass_mₑ": 8.7, "electron_masses_by_direction_mₑ": {"at 8° from c": 4.2, "along b": 13, "at 8° from the normal to the bc plane": 37}, "electron_density_of_states_mass_mₑ": 7.2, "effective_density_of_conduction_states_at_300_K_per_cm3": 4.9e+20, "conduction_bottom_at": "near k = (0.58, 0, −0.42)", "distance_to_the_next_conduction_band_of_its_spin_eV": 0.47, "distance_to_the_conduction_bottom_of_the_other_spin_eV": 0.83, "hole_mass_mₑ": 4.7, "hole_masses_by_direction_mₑ": {"along b": 2.3, "at 5° from the normal to the bc plane": 5.5, "at 5° from c": 32}, "hole_density_of_states_mass_mₑ": 5.6, "effective_density_of_valence_states_at_300_K_per_cm3": 3.3e+20, "valence_top_at": "near k = (0.35, 0, 0.17)", "distance_to_the_next_valence_band_of_its_spin_eV": 0.05, "distance_to_the_valence_top_of_the_other_spin_eV": 0.58}, "structure": {"cell": {"a": 7.35, "b": 8.738, "c": 6.606, "beta": 97.34}, "sites": [["Rb", "2a", 0, 0, 0], ["Cr", "2b", 0, 0.6317, 0.5], ["P", "4c", 0.1988, 0.3065, 0.5666], ["O", "2b", 0, 0.2294, 0.5], ["O", "4c", 0.1654, 0.4696, 0.6317], ["O", "4c", 0.1873, 0.7885, 0.6093], ["S", "4c", 0.1709, 0.6741, 0.2115]], "relaxed_in": "r²SCAN", "starting_structure": "a calculated one from the Open Quantum Materials Database"}, "ground_state": {"method": "r²SCAN", "program": "dft", "energy_above_hull_meV_per_atom": 46, "magnetic_order": "ferromagnetic", "kind_of_order_is_decided_in_this_method": false}, "notes_on_the_results": {"notes": ["HSE06 puts the valence top at zone-boundary point k = (0.5, 0.5, −0.5), so the holes' masses may differ from these.", "The remaining notes are on the crystal's structure and ground state.", "The magnetic order is undecided, since the lowest states are too close to rank with confidence.", "The gap depends on the order: in r²SCAN and on the same k-points, another state, with opposed spins and no net moment, has a gap that is 0.06 eV wider.", "Without a U, the gap in r²SCAN of a compound with moments on an open d shell can be several times too narrow."], "on_the_method": {"known_error": "We have no test on magnets or on bands as narrow as its electrons' and holes', whose masses depend strongly on the functional, and whose real carriers often hop as small polarons."}}, "run_times": {"this_property": ["r²SCAN single point with band energies, 6 runs (11 atoms, 196 k-points, spin-polarised): from 12 s (bands at 103 k-points) to 77 s (bands at 289 k-points) on 16 vCPUs, summing to 4.2 min.", "BoltzTraP2, band interpolation and Boltzmann transport (11 atoms, 4 bands, 430 irreducible k-points): 5 s on 4 vCPUs (AMD EPYC).", "Together these used 68 vCPU-minutes."]}}